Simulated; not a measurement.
{"formula": "Pd3Pt2Bi2", "space_group": "C2/m", "property": "electric field gradients and quadrupole couplings", "method": {"name": "r²SCAN", "program": "our DFT code", "known_error": "These runs use's own PAW data, which differ from the ground state's."}, "notes": ["Spin–orbit coupling is left out, which can move the gradients at and beside Pt and Bi. In our tests it moved some heavy elements' by next to nothing, and Bi's in Bi₂Se₃ by over half.", "We haven't compared a gradient at Pt with measurement, so the known error doesn't cover it."], "caution": "Some of these results are doubtful; see the notes after them.", "structure": {"cell": {"a": 10.891, "b": 4.29, "c": 6.1, "beta": 111.2}, "sites": [["Pd", "2a", 0, 0, 0], ["Pd", "4i", 0.3383, 0, 0.0735], ["Pt", "4i", 0.1264, 0, 0.6406], ["Bi", "4i", 0.3878, 0, 0.6623]], "relaxed_in": "r²SCAN", "starting_structure": "a calculated one from the Alexandria database"}, "values": {"sites": {"Pd1": {"Vzz_1e21_V_per_m2": -5.73, "asymmetry": 0.85, "isotope": "105Pd", "quadrupole_coupling_size_MHz": 91.5, "highest_NQR_line_MHz": 24.8}, "Pd2": {"Vzz_1e21_V_per_m2": -4.88, "asymmetry": 0.42, "isotope": "105Pd", "quadrupole_coupling_size_MHz": 77.9, "highest_NQR_line_MHz": 22.6}, "Pt": {"Vzz_1e21_V_per_m2": -6.21, "asymmetry": 0.03}, "Bi": {"Vzz_1e21_V_per_m2": -7.56, "asymmetry": 0.66, "Vzz_axis": "towards a neighbouring Pd", "isotope": "209Bi", "quadrupole_coupling_size_MHz": 77.1, "highest_NQR_line_MHz": 12.4}}}, "ground_state": {"method": "r²SCAN", "program": "our DFT code", "energy_above_hull_meV_per_atom": 72, "magnetic_order": "none"}, "notes_on_the_results": {"notes": ["The gradients are for atoms at rest. Vzz is the tensor's principal value of largest size. A coupling is the size of eQVzz/h, for the isotope's tabulated quadrupole moment Q (Stone, IAEA, INDC(NDS)-0833, 2021, and for Bi arXiv:2503.19488). A site's number counts its element's sites in the structure's order.", "By Löwdin's projections in our DFT code, Bi's p orbital along the axis of Vzz holds 1.02 electrons, and the two across it 1.01 each on average. These counts move charge from anions to cations, so they compare only between sites with like neighbours, and to about 0.03 electron. In our tests an imbalance of under 0.2 electron followed the gradient poorly.", "The gradient at Pd1, Pd2 and Pt is what is left of large parts that cancel. In our repeats of gradients over 0.3 × 10²¹ V/m² that passed our other checks, our DFT code's and VASP's sizes differed by over a quarter at 3 of 36 sites of Pd.", "At Pd1, Pd2 and Pt, a coarser mesh of k-points may change the gradient by up to a quarter, or by 0.04 × 10²¹ V/m² where it is small.", "Where the asymmetry is near 1, Vzz's sign and axis say little."]}, "run_times": {"this_property": ["Our DFT code, r²SCAN single point with electric field gradients (7 atoms, 3,136 k-points): 79 s on 16 vCPUs (Intel Xeon).", "Our DFT code, r²SCAN single point with electric field gradients on a coarser k-mesh as a check (7 atoms, 1,485 k-points): 2.5 min on 4 vCPUs (Intel Xeon).", "Our DFT code, r²SCAN single point (7 atoms, 672 k-points): 14 s on 16 vCPUs (AMD EPYC).", "Together these used 35 vCPU-minutes."]}}